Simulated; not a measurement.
{"formula": "La5Mg3", "space_group": "P4/mmm", "property": "electric field gradients and quadrupole couplings", "method": {"name": "r²SCAN", "program": "dft", "known_error": "In our tests on 74 crystals, none a known magnet or with a U, 83 quadrupole couplings lay typically 10% from the measured ones, but small ones can be far off, and in four salts with nearly degenerate d orbitals Fe's Mössbauer splittings were mostly 1.6 to 3 times too large."}, "notes": ["The gradients are for atoms at rest. Vzz is the tensor's principal value of largest size. A coupling is the size of eQVzz/h, for the isotope's tabulated quadrupole moment Q (Stone, IAEA, INDC(NDS)-0833, 2021). A site's number counts its element's sites in the structure's order.", "The gradients are those of the magnetic state, whose order, uneven filling of the orbitals or slight distortion can give a site a gradient or an asymmetry that the structure's symmetry forbids. Where it makes a site's atoms differ, the largest is given. An NQR line leaves out the hyperfine field of that order, which would split it.", "The remaining notes are on the crystal's structure and ground state.", "r²SCAN can give a metal moments that are too large, or that the real one lacks, and can choose the wrong order."], "caution": "Some of these results are doubtful; see the notes after them.", "structure": {"cell": {"a": 3.983, "c": 16.831}, "sites": [["La", "1a", 0, 0, 0], ["La", "2g", 0, 0, 0.2353], ["La", "2h", 0.5, 0.5, 0.3834], ["Mg", "1b", 0, 0, 0.5], ["Mg", "2h", 0.5, 0.5, 0.118]], "relaxed_in": "r²SCAN", "starting_structure": "a calculated one from the Alexandria database"}, "values": {"sites": {"La1": {"Vzz_1e21_V_per_m2": 3.31, "asymmetry": 0.0, "Vzz_axis": "along c", "isotope": "139La", "quadrupole_coupling_size_MHz": 16.5, "highest_NQR_line_MHz": 3.53}, "La2": {"Vzz_1e21_V_per_m2": 2.11, "asymmetry": 0.0, "Vzz_axis": "along c", "isotope": "139La", "quadrupole_coupling_size_MHz": 10.5, "highest_NQR_line_MHz": 2.26}, "La3": {"Vzz_1e21_V_per_m2": 3.21, "asymmetry": 0.0, "Vzz_axis": "along c", "isotope": "139La", "quadrupole_coupling_size_MHz": 16.0, "highest_NQR_line_MHz": 3.42}, "Mg1": {"Vzz_1e21_V_per_m2": -0.3, "asymmetry": 0.0, "isotope": "25Mg", "quadrupole_coupling_size_MHz": 1.44, "highest_NQR_line_MHz": 0.432}, "Mg2": {"Vzz_1e21_V_per_m2": -0.02}}}, "ground_state": {"method": "r²SCAN", "program": "dft", "energy_above_hull_meV_per_atom": 9, "magnetic_order": "ferromagnetic", "kind_of_order_is_decided_in_this_method": false}, "notes_on_the_results": {"notes": ["At Mg1 and Mg2, a coarser mesh of k-points may change the gradient by up to a quarter, or by 0.04 × 10²¹ V/m² where it is small.", "At Mg2 the asymmetry comes out as 0.00, and 25Mg's coupling and highest NQR line as 0.107 and 0.032 MHz. Only Vzz is given as a value, and it shows only that the gradient is near zero, since in a metal so small a one may be mostly the k-mesh's noise.", "The remaining notes are on the crystal's structure and ground state.", "The magnetic order is undecided, since the lowest states are too close to rank with confidence."]}, "run_times": {"this_property": ["r²SCAN single point with electric field gradients, 2 runs (8 atoms, spin-polarised): 32 s (768 k-points) and 36 s (1,536 k-points) on 16 vCPUs (AMD EPYC)."]}}